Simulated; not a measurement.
{"formula": "TmNiAl4", "space_group": "Cmcm", "property": "a calculation that gave no result", "of": {"calculation": "a search for hops in a learned potential", "settings": {"ion": "Al", "by": "vacancy"}}, "method": {"name": "a search for hops in a learned potential, for the crystal as relaxed in r²SCAN", "program": "UPET 0.3.1, and our DFT code"}, "notes": ["The remaining notes are on the crystal's structure and ground state.", "Tm is calculated as trivalent, with its 4f electrons held in the core, so their moment and levels are left out. Its PAW file is pslibrary's, regenerated with an added f projector that was set by agreement with VASP."], "structure": {"cell": {"a": 4.009, "b": 15.171, "c": 6.586}, "sites": [["Tm", "4c", 0, 0.3802, 0.25], ["Ni", "4c", 0, 0.7276, 0.25], ["Al", "4a", 0, 0, 0], ["Al", "4c", 0, 0.5758, 0.25], ["Al", "8f", 0, 0.1882, 0.0534]], "relaxed_in": "r²SCAN", "starting_structure": "a calculated one from the Materials Project"}, "ground_state": {"method": "r²SCAN", "program": "our DFT code", "energy_above_hull_meV_per_atom": 1, "magnetic_order_without_4f_moments": "none"}, "notes_on_the_results": {"notes": ["No barrier is given for Al by vacancies, since the lowest path that was found between Al's own sites needs a hop of 2.84 Å, while Ni's lie 2.30 Å from them, so that a cycle of jumps through those, which isn't tried, may be lower. So DFT had no sound path to calculate. The search ran in the learned potential PET-OMat, in a supercell of 72 atoms that repeats every 11.7 Å, with the crystal's lattice held. The vacancy and its saddles were then relaxed again in a cell of 288 atoms (17.8 Å), whose energies are given. The vacancy is lowest at Al2. It is 0.07 eV higher at Al1 and 0.64 eV higher at Al3. Energies are counted from the vacancy's lowest form. The vacancy's lowest hops are one from Al2 to Al1, of 2.84 Å, with its saddle at 0.55 eV; one from Al3 to Al3, of 2.59 Å along c, at 1.30 eV; one from Al1 to Al1, of 3.29 Å along c, at 1.44 eV; one from Al1 to Al3, of 2.88 Å in the bc plane, at 1.56 eV; one from Al2 to Al3, of 2.93 Å, at 1.58 eV. Of 13 candidate hops, 7 were followed to a saddle. The search dropped 1 of the 13 beforehand, for lying over about 5 eV halfway or for sliding to another resting place. As the potential relaxes them, without DFT, the hops that it followed to a saddle cross the crystal in the ac plane at 0.55 eV, which fails a check and may be far off. That figure doesn't count as a value. Every barrier, place, length and energy here, but the perfect crystal's, comes from structures that the learned potential relaxed and DFT didn't. Within one search, any second potential only recalculates the energies, with no atom moved, and its figures aren't given here."]}, "run_times": {"this_calculation": ["The learned potential PET-OMat, relaxations and nudged elastic bands for a vacancy's hops, then single points of the smaller cell in MACE-MPA-0 (71 atoms, at least 7 paths, minima and saddles relaxed again with 287 atoms): 2.0 min on 16 vCPUs (AMD EPYC)."]}}